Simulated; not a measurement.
{"series": "Responses to fields and strains: ZrO2 with 4 X on cation sites, in a cell of 32 formula units, as a (001) film at -2% strain", "what_changes": "the element X", "about": "These values are gathered from the members' own records, and the series may have further members that aren't given here. A pair of members is compared in the methods that have both. The methods disagree on it if two put it in opposite orders, each by more than any stated margin, and it's otherwise too close to tell if one is within that margin. Signs are counted likewise. A percentage is null where the mean size is within the margin. Agreement between methods doesn't show that they're right.", "quantities": [{"quantity": "the polar phase's static permittivity normal to the film", "methods_and_checks": ["DFT, for one domain at 0 K, from structures that the learned potential PET-MAD proposed. Each functional has its own relaxations. Against measurements, the static permittivity of stress-free cells in r²SCAN+rVV10 had errors of −31 to +145% (8 values) in HfO2 and its alloys and −11 to +27% (6 values) in ZrO2 and its alloys."], "members": [{"member": "Ce", "r²SCAN+rVV10": 30.9, "r²SCAN": 31.4, "PBEsol": 32.4, "LDA": 32.3}, {"member": "Ti", "r²SCAN+rVV10": 30.3, "r²SCAN": 33.4, "PBEsol": 30.3, "LDA": 27.6}], "agreement": {"margin": 0.3, "all methods": {"on_each_member's_sign": {"agree": 2, "disagree": 0}, "on_each_pair's_order": {"agree": 0, "disagree": 1}}, "r²SCAN against r²SCAN+rVV10": {"on_each_member's_sign": {"agree": 2, "disagree": 0}, "on_each_pair's_order": {"agree": 0, "disagree": 1}, "mean_difference": 1.8, "mean_absolute_difference_as_percent_of_the_mean_size": 5.9, "mean_absolute_difference_in_changes_between_members_as_percent_of_their_mean_size": 433.3}, "PBEsol against r²SCAN+rVV10": {"on_each_member's_sign": {"agree": 2, "disagree": 0}, "on_each_pair's_order": {"agree": 1, "disagree": 0}, "mean_difference": 0.75, "mean_absolute_difference_as_percent_of_the_mean_size": 2.5, "mean_absolute_difference_in_changes_between_members_as_percent_of_their_mean_size": 250.0}, "LDA against r²SCAN+rVV10": {"on_each_member's_sign": {"agree": 2, "disagree": 0}, "on_each_pair's_order": {"agree": 1, "disagree": 0}, "mean_difference": -0.65, "mean_absolute_difference_as_percent_of_the_mean_size": 6.7, "mean_absolute_difference_in_changes_between_members_as_percent_of_their_mean_size": 683.3}}}, {"quantity": "the polar phase's e33, in C/m²", "methods_and_checks": ["DFT, for one domain at 0 K, from structures that the learned potential PET-MAD proposed. Each functional has its own relaxations. Signs are for an axis along the polarisation, as counted from the fluorite structure. This quantity wasn't checked against measurements in HfO2 or ZrO2."], "members": [{"member": "Ce", "r²SCAN+rVV10": -1.08, "r²SCAN": -0.81, "PBEsol": -0.92, "LDA": -1.16}, {"member": "Ti", "r²SCAN+rVV10": -1.15, "r²SCAN": -1.44, "PBEsol": -0.97, "LDA": -1.15}], "agreement": {"margin": 0.015, "all methods": {"on_each_member's_sign": {"agree": 2, "disagree": 0}, "on_each_pair's_order": {"agree": 0, "disagree": 0, "too_close_to_tell": 1}}, "r²SCAN against r²SCAN+rVV10": {"on_each_member's_sign": {"agree": 2, "disagree": 0}, "on_each_pair's_order": {"agree": 1, "disagree": 0}, "mean_difference": -0.01, "mean_absolute_difference_as_percent_of_the_mean_size": 25.1, "mean_absolute_difference_in_changes_between_members_as_percent_of_their_mean_size": 800.0}, "PBEsol against r²SCAN+rVV10": {"on_each_member's_sign": {"agree": 2, "disagree": 0}, "on_each_pair's_order": {"agree": 1, "disagree": 0}, "mean_difference": 0.17, "mean_absolute_difference_as_percent_of_the_mean_size": 15.2, "mean_absolute_difference_in_changes_between_members_as_percent_of_their_mean_size": 28.6}, "LDA against r²SCAN+rVV10": {"on_each_member's_sign": {"agree": 2, "disagree": 0}, "on_each_pair's_order": {"agree": 0, "disagree": 0, "too_close_to_tell": 1}, "mean_difference": -0.04, "mean_absolute_difference_as_percent_of_the_mean_size": 3.6, "mean_absolute_difference_in_changes_between_members_as_percent_of_their_mean_size": 114.3}}}, {"quantity": "the polar phase's d33 with its plane clamped, in pm/V", "methods_and_checks": ["DFT, for one domain at 0 K, from structures that the learned potential PET-MAD proposed. Each functional has its own relaxations. Signs are for an axis along the polarisation, as counted from the fluorite structure. This quantity wasn't checked against measurements in HfO2 or ZrO2."], "members": [{"member": "Ce", "r²SCAN+rVV10": -2.7, "r²SCAN": -2.0, "PBEsol": -2.33, "LDA": -2.78}, {"member": "Ti", "r²SCAN+rVV10": -2.98, "r²SCAN": -3.91, "PBEsol": -2.54, "LDA": -2.85}], "agreement": {"margin": 0.05, "all methods": {"on_each_member's_sign": {"agree": 2, "disagree": 0}, "on_each_pair's_order": {"agree": 1, "disagree": 0}}, "r²SCAN against r²SCAN+rVV10": {"on_each_member's_sign": {"agree": 2, "disagree": 0}, "on_each_pair's_order": {"agree": 1, "disagree": 0}, "mean_difference": -0.115, "mean_absolute_difference_as_percent_of_the_mean_size": 28.7, "mean_absolute_difference_in_changes_between_members_as_percent_of_their_mean_size": 582.1}, "PBEsol against r²SCAN+rVV10": {"on_each_member's_sign": {"agree": 2, "disagree": 0}, "on_each_pair's_order": {"agree": 1, "disagree": 0}, "mean_difference": 0.405, "mean_absolute_difference_as_percent_of_the_mean_size": 14.3, "mean_absolute_difference_in_changes_between_members_as_percent_of_their_mean_size": 25.0}, "LDA against r²SCAN+rVV10": {"on_each_member's_sign": {"agree": 2, "disagree": 0}, "on_each_pair's_order": {"agree": 1, "disagree": 0}, "mean_difference": 0.025, "mean_absolute_difference_as_percent_of_the_mean_size": 3.7, "mean_absolute_difference_in_changes_between_members_as_percent_of_their_mean_size": 75.0}}}, {"quantity": "the monoclinic phase's static permittivity normal to the film, with its long axis (when stress-free) along the film's normal and its twofold axis in the film's plane", "methods_and_checks": ["DFT, for one domain at 0 K, from structures that the learned potential PET-MAD proposed. Each functional has its own relaxations. Against measurements, the static permittivity of stress-free cells in r²SCAN+rVV10 had errors of −31 to +145% (8 values) in HfO2 and its alloys and −11 to +27% (6 values) in ZrO2 and its alloys."], "members": [{"member": "Ce", "note": "In every method the monoclinic cell lies 40 to 45% of the way from the pure phase to the tetragonal phase, so its permittivity can be far from an undistorted one's.", "r²SCAN+rVV10": 19.4, "r²SCAN": 19.7, "PBEsol": 20.5, "LDA": 19.7}, {"member": "Ti", "r²SCAN+rVV10": 17.2, "r²SCAN": 17.5, "PBEsol": 17.5, "LDA": 16.6}], "agreement": {"margin": 0.2, "all methods": {"on_each_member's_sign": {"agree": 2, "disagree": 0}, "on_each_pair's_order": {"agree": 1, "disagree": 0}}, "r²SCAN against r²SCAN+rVV10": {"on_each_member's_sign": {"agree": 2, "disagree": 0}, "on_each_pair's_order": {"agree": 1, "disagree": 0}, "mean_difference": 0.3, "mean_absolute_difference_as_percent_of_the_mean_size": 1.6, "mean_absolute_difference_in_changes_between_members_as_percent_of_their_mean_size": 0.0}, "PBEsol against r²SCAN+rVV10": {"on_each_member's_sign": {"agree": 2, "disagree": 0}, "on_each_pair's_order": {"agree": 1, "disagree": 0}, "mean_difference": 0.7, "mean_absolute_difference_as_percent_of_the_mean_size": 3.8, "mean_absolute_difference_in_changes_between_members_as_percent_of_their_mean_size": 36.4}, "LDA against r²SCAN+rVV10": {"on_each_member's_sign": {"agree": 2, "disagree": 0}, "on_each_pair's_order": {"agree": 1, "disagree": 0}, "mean_difference": -0.15, "mean_absolute_difference_as_percent_of_the_mean_size": 2.5, "mean_absolute_difference_in_changes_between_members_as_percent_of_their_mean_size": 40.9}}}]}